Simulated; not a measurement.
{"formula": "Ba4NiRh2Zn", "space_group": "P-6m2", "property": "core-level shift in X-ray photoemission", "of": {"line": "Zn 2p", "reference": "zinc, in space group 194"}, "method": {"name": "r²SCAN without spin–orbit coupling, with a core electron lifted to the Fermi level on one atom in a supercell of 144 atoms, and the valence electrons relaxed (ΔSCF). Our own script subtracts the reference crystal's result", "program": "VASP 6.6.1", "known_error": "Our only tests on magnets were ten lines of Fe, Co, Ni, NiO, Co₃Sn₂S₂, CuBi₂O₄ and VN (to which r²SCAN gives moments), of which divalent Cu's lay 1.5 eV below the measured one, and the others from 0.7 below to 0.4 above, while in ionic oxides without moments most lines were about 1 eV too high."}, "notes": ["A positive shift is a higher binding energy than the reference's. The initial-state part is from the level's depth in the ground state, and the screening part is positive where the hole is screened less well than in the reference. Satellites, vibrations and surfaces are left out.", "The level's depth is from the crystal's own cell, and the screening part from two runs of the supercell with the same settings, with the hole and without. There the hole's atom is a species of its own, and the others may have softer PAW files.", "The reference was calculated at its measured structure."], "caution": "The crystal's structure or ground state is in some doubt; see the notes after the results.", "values": {"binding_energy_from_the_fermi_level_eV": 1021.23, "binding_energy_shift_eV": -0.57, "initial_state_part_eV": -0.48, "screening_part_eV": -0.09, "counted_from": "the Fermi level", "reference_counted_from": "the Fermi level"}, "structure": {"cell": {"a": 4.343, "c": 16.906}, "sites": [["Ba", "2g", 0, 0, 0.3736], ["Ba", "2h", "1/3", "2/3", 0.1189], ["Ni", "1a", 0, 0, 0], ["Rh", "1e", "2/3", "1/3", 0], ["Rh", "1f", "2/3", "1/3", 0.5], ["Zn", "1d", "1/3", "2/3", 0.5]], "relaxed_in": "r²SCAN+rVV10", "starting_structure": "a calculated one from the Open Quantum Materials Database"}, "ground_state": {"method": "r²SCAN+rVV10", "program": "our DFT code", "energy_above_hull_meV_per_atom": 12, "magnetic_order": "antiferromagnetic"}, "notes_on_the_results": {"notes": ["The spins were started in the crystal's antiferromagnetic order. The reference, zinc, is calculated with no moments allowed, so any shift includes what the moments themselves do.", "The remaining notes are on the crystal's structure and ground state.", "DFT often gives a metal weak moments that the real one lacks, so this one's may not be real."]}, "run_times": {"this_property": ["VASP, r²SCAN ground state with its core levels, 2 runs: 24 s (2 atoms, 8,750 k-points) and 37 min (16 atoms, 288 k-points, spin-polarised) on 16 vCPUs (AMD EPYC).", "VASP, r²SCAN ΔSCF core-level binding energy from a ground state and a core-hole run, 2 runs: 4.3 min (36 atoms, 4×4×4 k-mesh) and 5.6 h (144 atoms, 9 k-points, spin-polarised) on 16 vCPUs.", "Together these used 101 vCPU-hours.", "Its runs, timed or not, include those on its reference."]}}